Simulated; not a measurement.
{"formula": "Cr2Co3Ir3", "space_group": "Pm", "property": "relaxed structure and formation energy", "method": {"name": "r²SCAN", "program": "dft", "known_error": "On magnetic metals in our tests, it missed measured formation enthalpies by 0.08 eV per atom and volumes by 2% on average. Its competing phases and elements may have used any of our builds. Put on one zero, their energies agreed within 0.13 meV per atom in nine of ten, but about one magnetic run in fifty ended in another state."}, "notes": ["A learned potential took the relaxation's first steps, and DFT finished it. No distortion of lower symmetry was looked for, except any that an order of spins or orbitals brings, so the crystal may be unstable against one.", "The values with spin–orbit coupling rest on a further run, with no atom moved and the spins started along c. All the others leave it out.", "The hull is built from a list of measured and predicted phases of these elements, in the same method. Most of those were relaxed by a learned potential and then loosely by DFT, which in a few left the potential's cell as it was.", "In our tests the cohesive energies of 22 transition metals missed by 0.4 eV per atom on average, and a compound carries its elements' errors in proportion.", "The states at the Fermi level are averaged over about 0.1 eV.", "A label such as Cr1 counts that element's sites, in the structure's order.", "The formation energy is relative to antiferromagnetic bcc Cr, ferromagnetic fcc Co (lower in r²SCAN than its usual form) and fcc Ir.", "Our list of phases has no other structure of this formula, so none was compared.", "r²SCAN puts the magnetic metals Cr, Fe and Co too low in energy beside many of their compounds, so one that has been made can seem unstable, most of all where that element is among its competing phases. In our tests, the formation energies of CoSb, Co₂P, Zr₂Co, HfCo₂, FeGe, FeSi and Cr₃Si lay about 0.1 to 0.2 eV per atom above measured ones, but those of Pt's alloys with Cr or Fe (CrPt₃, FePt, FePt₃ and Fe₃Pt) lay about as far below.", "r²SCAN can give a metal moments that are too large, or that the real one lacks, and can choose the wrong order."], "structure": {"cell": {"a": 5.246, "b": 4.211, "c": 5.235, "beta": 118.4}, "sites": [["Cr", "1a", 0, 0, 0], ["Cr", "1b", 0.3253, 0.5, 0.6776], ["Co", "1a", 0.4977, 0, 0.5055], ["Co", "1a", 0.5076, 0, 1.0102], ["Co", "1b", 0.8184, 0.5, 0.1672], ["Ir", "1a", -0.0032, 0, 0.4917], ["Ir", "1b", 0.3285, 0.5, 0.1749], ["Ir", "1b", 0.8146, 0.5, 0.6714]], "relaxed_in": "r²SCAN", "before_relaxation": {"source": "a calculated one from the Open Quantum Materials Database", "space_group": "Pm", "cell": {"a": 5.217, "b": 4.136, "c": 5.223, "beta": 119.3}, "sites": [["Cr", "1a", 0, 0, 0], ["Cr", "1b", 0.3435, 0.5, 0.6686], ["Co", "1a", 0.5017, 0, 0.4992], ["Co", "1a", 0.5077, 0, 0.9881], ["Co", "1b", 0.8264, 0.5, 0.1534], ["Ir", "1a", 0.0067, 0, 0.4863], ["Ir", "1b", 0.3354, 0.5, 0.1612], ["Ir", "1b", 0.8246, 0.5, 0.6649]]}}, "values": {"formation_energy_eV_per_atom": -0.092, "energy_above_hull_meV_per_atom": 64, "cohesive_energy_eV_per_atom": 5.41, "band_gap_eV": 0.0, "states_at_fermi_level_per_eV_per_atom": 0.61, "unenhanced_sommerfeld_coefficient_mJ_per_K2_per_mol_of_atoms": 1.44, "density_g_per_cm3": 14.0, "volume_Å3_per_atom": 12.71, "magnetic_order": "ferrimagnetic", "kind_of_order_is_decided_in_this_method": true, "net_moment_μB_per_formula_unit": 1.41, "formation_energy_with_spin_orbit_eV_per_atom": -0.093, "band_gap_with_spin_orbit_eV": 0.0, "states_at_fermi_level_with_spin_orbit_per_eV_per_atom": 0.61, "dimensions_of_bonding": 3, "is_polar": true, "nearest_neighbours_Å": {"Co–Co": 2.55, "Co–Ir": 2.56, "Cr–Ir": 2.58}, "neighbours": {"Cr1 and Cr2": "6 Ir at 2.58 to 2.66 Å and 6 Co at 2.61 to 2.73 Å [anticuboctahedron]", "Co1": "6 Ir at 2.56 to 2.65 Å, 4 Cr (2 at 2.61, 1 at 2.68 and 1 at 2.69 Å) and 2 Co at 2.62 Å [anticuboctahedron]", "Co2": "4 Co (2 at 2.55 and 2 at 2.62 Å), 4 Ir (3 at 2.61 and 1 at 2.76 Å) and 4 Cr (3 at 2.61 and 1 at 2.64 Å) [anticuboctahedron]", "Co3": "2 Co at 2.55 Å, 6 Ir (4 at 2.59, 1 at 2.65 and 1 at 2.66 Å) and 4 Cr (2 at 2.63, 1 at 2.64 and 1 at 2.73 Å) [anticuboctahedron]", "Ir1 and Ir2": "4 Cr at 2.58 to 2.65 Å, 6 Co at 2.59 to 2.76 Å and 2 Ir at 2.64 to 2.73 Å [anticuboctahedron]", "Ir3": "4 Co (2 at 2.56, 1 at 2.59 and 1 at 2.65 Å), 4 Cr (1 at 2.58, 2 at 2.60 and 1 at 2.66 Å) and 4 Ir (1 at 2.64, 2 at 2.66 and 1 at 2.73 Å) [anticuboctahedron]"}, "shortest_distances_of_other_pairs_Å": {"Cr–Cr": 3.6}, "lowest_mixture_of_other_formulas": [{"formula": "CrIr", "space_group": "Pmma", "share_of_atoms": 0.375, "formation_energy_eV_per_atom": -0.249, "structure_is_by_analogy": true}, {"formula": "Co", "share_of_atoms": 0.375}, {"formula": "CrIr3", "space_group": "Pm-3m", "share_of_atoms": 0.25, "formation_energy_eV_per_atom": -0.249, "structure_is_from": "the Materials Project"}], "energy_above_that_mixture_meV_per_atom": 64}, "run_times": {"relaxation_and_ground_state": ["The learned potential PET-OMat, first guess at the structure, which DFT may not use (8 atoms): 10 s on 4 vCPUs (AMD EPYC).", "r²SCAN single point (8 atoms, 90 k-points, spin-polarised): 4.2 min on 4 vCPUs (AMD EPYC).", "r²SCAN relaxation, 2 runs (8 atoms, spin-polarised): 40 s (441 k-points, 6 steps) and 50 s (392 k-points, 7 steps) on 16 vCPUs (AMD EPYC).", "r²SCAN single point (8 atoms, 420 k-points, light settings): 22 s on 4 vCPUs (AMD EPYC).", "r²SCAN single point, 44 runs (spin-polarised): from 13 s (8 atoms, 420 k-points, light settings) to 53 s (16 atoms, 240 k-points, light settings) on 16 vCPUs (AMD EPYC), summing to 19 min.", "r²SCAN single point with band energies (8 atoms, 900 k-points, bands at 540 k-points, spin-polarised): 58 s on 16 vCPUs (AMD EPYC).", "r²SCAN single point with density of states (8 atoms, 200 k-points, 1,600-point k-mesh for the density of states, spin-polarised): 22 s on 16 vCPUs (AMD EPYC).", "r²SCAN+SOC single point with density of states (8 atoms, 200 k-points, 1,600-point k-mesh for the density of states): 93 s on 16 vCPUs (AMD EPYC).", "Together these used 6.5 vCPU-hours."]}}